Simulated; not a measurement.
{"film": "amorphous Ga₂O₃", "defect": "one F in place of an O", "series": "F atoms in place of O in amorphous Ga₂O₃, from site to site", "method": "Plane-wave PAW DFT in our DFT code, at the one k-point (¼, ¼, ¼) and at the film's own fixed lattice. r²SCAN found the structures, with the middle of a smooth cutoff at 330 eV in the searches and then at 540 eV. HSE06, DD-PBE0 and HISS are single points at those structures, at 510 eV. DD-PBE0 has 1/ε∞ = 0.307 of exact exchange, by the film's calculated ε∞, and HISS is a double range-separated hybrid. An even number of electrons was relaxed without spin, and then tested for a lower magnetic state in r²SCAN, but not in the hybrids. \"HSE06, relaxed\" is no single point, but has each structure converged again in HSE06. At each charge DFT relaxed starting structures about the site. Where a first round of those gave a form of the wanted sort, with an even number of electrons, a learned potential proposed more. The lowest form of that sort was taken, which needn't be the lowest in the cell. Where hops were searched, it then settled, step by step, into any lower minimum that it reaches with its charge kept, either over less than 0.2 eV or, if that minimum is no hop away, by a way no higher than its lowest hop. The film wasn't annealed about it. At +1 it's the ion F⁻ at the chosen O's site, or within 2.5 Å of it. At −1, r²SCAN searched for a form that traps two further electrons on metals, of which one lies within 4.2 Å of that site or of the ion. Where there is none, or the level (+1/−1) lies over the conduction edge, it's a shallow donor as far as this search shows, and any such trap is at most metastable. Its starts had the ion at or beside its site, so that form and level are for an ion that has had no time to diffuse away. Parting into a neutral vacancy and a distant ion is often lower, and is estimated apart, where both were calculated. That adds the vacancy's formation energy to that of the added ion that is its cell's lowest in r²SCAN, with no interaction or barrier. Charge 0 wasn't searched, since all three traps of one electron that we tested gave it to the band in a larger cell. A formation energy has the Fermi level at the same method's conduction edge, counts F from ½F₂ and O from ½O₂ at rest, and has Kumagai and Oba's correction for a charge's images. A level (q/q′) is the Fermi level at which those charges' lowest forms tie. Unless they say otherwise, levels are counted from the same method's conduction edge in the perfect cell, with its atoms at rest, so a positive one is in the band. The valence edge is that cell's highest filled level, and a level under it means that the holes would rather be in the band. Two charges' forms may lie at different places, and what is calculated from both then includes the energy of that move. The edges are from a 2×2×2 mesh through Γ. Electrons that spread over more than a quarter of the atoms are the band's, and give no value. Atoms' charges and spins, lengths and harmonic wavenumbers are r²SCAN's, the last with all but the defect's own atoms held. A free energy adds the ideal gases, those atoms' modes and an O₂'s spin states, less the chosen O's three modes for each O of the film that those atoms include or replace, and no other change in the film's vibrations or edges. To see whether the glass itself had relaxed, each of r²SCAN's forms was undone and relaxed, which can miss a gain. A form one hop away wasn't, and may include one. It's the end of a hop that was recorded, and others may end lower. In, Ga and Zn count as bonded to O, F or N within 2.65, 2.35 and 2.5 Å, and to Cl within 0.35 more. Two anions are bonded within 2.1 Å, or 2.3 with Cl. A metal's count of O leaves out an added O₂. Its bond to O is broken or made if it passes that length by 0.15 Å on both sides. Coordinates are in Å from the middle of the defect's anions, or from the O that has most of a lone hole, as are a form's distances to the chosen site and to other forms. The film's change leaves out any atom that is added or taken out, with its bonds.", "film's_making": "The film is modelled by 8 cubic, periodic and stoichiometric cells of 180 atoms, with no surface and no hydrogen of their own. A learned potential cooled each from a melt, at 10 K/ps from 1,900 to 700 K, at no pressure. r²SCAN relaxed the cells to zero pressure, though a cube keeps a shear stress of about 1 GPa, and aged them: it put a vacancy (neutral, and +2) or a proton at each O, or a hydride beside each metal atom, relaxed, undid that and relaxed again, and kept any form that was over 0.04 eV lower with no O–O or metal–metal bond. A wider search can still find lower ones. A sputtered or ALD film isn't made so, and its structure may differ.", "known_errors": "At 30 sites of ten such defects in three compositions, r²SCAN's search was repeated with up to twice the starts and other random shakes. Of their 55 forms, 51 kept their energy within 0.05 eV. The other four differed by 0.3 to 0.5 eV (20 to 35% of r²SCAN's mean gap), two each way, so a search can miss a lower form. The two that fell were among the five traps beside F or Cl, so the level (+1/−1) may well be too high, there by 0.15 eV. In cells four times as large, relaxed again in r²SCAN at the lower cutoff and with no new search, 55 formation energies moved by 0.13 eV, and 39 levels by 0.12 (root mean squares; both about 9% of that gap). Those of charged added O, of two holes and of two trapped electrons moved by up to 0.5. At the same structures, 16 r²SCAN levels differed in VASP by 0.04 eV, and 47 formation energies by 0.08 (root mean squares; 3 and 6% of that gap). From each method's conduction edge, 27 two-electron levels of added O, and of N, F or Cl in an O's place, lay on average 0.60 eV higher in r²SCAN than in the RPA with G₀W₀'s edge, and 0.42 higher in HSE06 (20 and 14% of G₀W₀'s gap). DD-PBE0's and HISS's differed from the RPA's by 2 and 4% of it (root mean squares).", "lab_check": "No energy or level of this defect in an amorphous film was compared with a measurement, so those and their trends with composition are unchecked. In crystals, the enthalpies of making ZnF₂ and GaF₃ from their metals' oxides and F₂, with O₂ given off, were compared with measured ones, at 298 K and with r²SCAN's harmonic modes. HSE06's were 2.5% off (0.05 eV for each F; a root mean square), within our bar of 0.2 eV, r²SCAN's and DD-PBE0's 3%, and HISS's 6%. In crystalline In₂O₃ and ZnO, r²SCAN's search found no form that traps further electrons. That agrees with measured films of In₂O₃ and (Mg,Zn)O, in which F is a shallow donor, though most of their F gives no carrier. HSE06's gap of amorphous InGaZnO₄ is 21% under measured ones, and DD-PBE0's and HISS's are 8 to 9% over.", "cell": {"atoms": "Ga72 O108", "side_Å": 12.88, "film's_density_g/cm³": 5.26}, "site": "cell 2, site 148 (Ga3), an O that was chosen at random, apart from its cell's others", "that_O_in_the_perfect_film": {"its_metals_(and_how_many_O_each_has)": "Ga at 1.86 Å (5 O), Ga at 1.86 Å (5 O), Ga at 1.91 Å (5 O)", "Bader_charge_e": -1.34, "electron's_potential_energy_over_the_mean_at_O_eV": -0.17, "atoms_within_3.5_Å_of_it_xyz": "O 0.00 0.00 0.00; Ga -0.43 -1.02 1.49; Ga -0.23 1.84 0.11; Ga 1.60 0.06 -1.04; O 1.52 1.94 -0.83; O 1.46 -1.93 -1.29; O -0.69 0.63 2.65; O 1.23 -1.54 2.06; O 0.64 0.10 -2.80; O -2.18 1.80 0.65; O -0.97 2.29 -1.62; Ga 0.09 -1.76 -2.49; O -0.93 -2.87 0.52; O -2.27 -1.13 1.85; O 3.21 -0.22 -0.13; O 0.25 2.93 1.51; Ga 2.96 -0.56 1.71"}, "cell's_gap_eV": {"r²SCAN": 2.5, "HSE06": 3.67, "DD-PBE0": 4.98, "HISS": 4.73, "HSE06, relaxed": 3.7}, "calculated_static_permittivity_in_the_correction": 11.1, "charges": [{"charge": "+1", "starting_structures": "25, of which 1 went to another place or bonding", "it_is": "a fluoride ion", "its_anions": [{"atom": "F", "its_metals_(and_how_many_O_each_has)": "Ga at 1.97 Å (4 O), Ga at 1.99 Å (4 O), Ga at 2.18 Å (4 O)", "Bader_charge_e": -0.79}], "from_the_chosen_site_Å": 0.05, "film's_change": {"furthest_move": "Ga by 0.24 Å"}, "atoms_within_3.5_Å_xyz": "F 0.00 0.00 0.00; Ga -0.21 1.96 0.08; Ga -0.44 -1.07 1.62; Ga 1.80 0.13 -1.22; O 1.53 1.94 -0.80; O 1.50 -1.83 -1.30; O -0.62 0.62 2.61; O -2.09 1.73 0.59; O 1.27 -1.51 1.98; O 0.67 0.16 -2.78; O -0.94 2.30 -1.65; O -0.90 -2.82 0.52; Ga 0.13 -1.72 -2.52; O -2.27 -1.12 1.87; O 3.30 -0.15 -0.17; O 0.26 2.97 1.51; Ga 3.03 -0.52 1.67", "its_own_atoms'_wavenumbers_cm⁻¹": [413, 335, 206], "formation_energy_eV": {"r²SCAN": 0.54, "HSE06": 0.87, "DD-PBE0": 1.42, "HISS": 1.34, "HSE06, relaxed": 0.9}, "of_which_the_images'_correction_in_r²SCAN_eV": 0.15, "to_add_for_a_free_energy_eV": {"against": "1 bar of F₂ and 0.2 bar of O₂", "250 °C": -0.1, "400 °C": -0.13}}, {"charge": "−1", "starting_structures": "42, of which 16 shared their charge with a band, or had no bond to hold it", "it_is": "a fluoride ion, with two electrons trapped near it", "its_anions": [{"atom": "F", "its_metals_(and_how_many_O_each_has)": "Ga at 1.96 Å (4 O), Ga at 2.05 Å (5 O)", "Bader_charge_e": -0.8}], "trapped_electrons": {"of_the_highest_filled_level": "Ga with 3 O has 19% (and gains 0.64 e), Ga with 3 O has 19% (and gains 0.58 e)", "closest_of_those_metals": "Ga–Ga at 2.37 Å, against 3.08 in the perfect film"}, "from_the_chosen_site_Å": 0.64, "film's_change": {"furthest_move": "O by 2.15 Å", "move_over_0.5_Å": "5 O and 1 Ga", "bonds_broken": "5 Ga–O", "bonds_made": "5 Ga–O"}, "atoms_within_3.5_Å_xyz": "F 0.00 0.00 0.00; Ga 0.39 1.88 0.42; Ga 0.33 -1.08 1.71; Ga 2.33 0.07 -0.70; O 2.09 -0.28 1.21; O -1.52 1.89 0.97; O -0.33 2.37 -1.30; O 1.23 0.22 -2.43; O -1.61 -1.07 2.02; O -0.32 -2.80 0.56; Ga 0.68 -1.61 -2.29; O 2.13 1.92 -0.46; O 0.15 0.44 2.92; O 2.09 -1.84 -1.12; Ga -2.18 2.04 -0.72; Ga -2.33 0.63 2.04; O -1.08 -2.10 -2.21; Ga -1.70 -2.88 -0.60; O -3.18 0.65 -1.30", "its_own_atoms'_wavenumbers_cm⁻¹": [364, 334, 271], "trapped_electrons'_Kohn–Sham_level_from_the_conduction_edge_eV": {"r²SCAN": -1.8, "HSE06": -2.62, "DD-PBE0": -3.8, "HISS": -3.38, "HSE06, relaxed": -2.63}, "formation_energy_eV": {"r²SCAN": 0.29, "HSE06": 0.11, "DD-PBE0": -0.4, "HISS": -0.17, "HSE06, relaxed": 0.09}, "of_which_the_images'_correction_in_r²SCAN_eV": 0.09, "to_add_for_a_free_energy_eV": {"against": "1 bar of F₂ and 0.2 bar of O₂"}}], "between_the_charges'_forms_in_r²SCAN_Å": {"+1 and −1": 0.6}, "levels_from_the_conduction_edge_eV": {"(+1/−1)": {"r²SCAN": -0.13, "HSE06": -0.38, "DD-PBE0": -0.91, "HISS": -0.75, "HSE06, relaxed": -0.4}}, "stablest_of_these_charges_at_the_conduction_edge,_before_any_hop": {"r²SCAN": "−1", "HSE06": "−1", "DD-PBE0": "−1", "HISS": "−1", "HSE06, relaxed": "−1"}, "those_methods_agree_on_it": true, "formation_energy_of_this_site's_bare_vacancy,_before_any_settling_elsewhere,_by_charge_eV": {"+2": {"r²SCAN": 6.82, "HSE06": 7.11, "DD-PBE0": 8.22, "HISS": 8.17, "HSE06, relaxed": 7.15}, "0": {"r²SCAN": 4.55, "HSE06": 4.26, "DD-PBE0": 4.34, "HISS": 4.54, "HSE06, relaxed": 4.26}}, "energy_of_filling_it_from_½F₂,_with_electrons_at_the_conduction_edge_eV": {"from charge 0 to +1": {"r²SCAN": -4.01, "HSE06": -3.39, "DD-PBE0": -2.92, "HISS": -3.2, "HSE06, relaxed": -3.36}, "from charge +2 to +1": {"r²SCAN": -6.28, "HSE06": -6.23, "DD-PBE0": -6.8, "HISS": -6.82, "HSE06, relaxed": -6.25}}, "if_it_parts_into_that_vacancy_and_a_distant_ion": {"added_ions_compared_in_this_cell": 2, "formation_energy_of_the_lowest_at_−1_eV": {"r²SCAN": -3.96, "HSE06": -4.01, "DD-PBE0": -4.61, "HISS": -4.64, "HSE06, relaxed": -4.03}, "its_sum_with_the_neutral_vacancy's_eV": {"r²SCAN": 0.59, "HSE06": 0.25, "DD-PBE0": -0.28, "HISS": -0.1, "HSE06, relaxed": 0.23}, "that_sum_over_the_searched_form_at_−1_eV": {"r²SCAN": 0.3, "HSE06": 0.15, "DD-PBE0": 0.12, "HISS": 0.07, "HSE06, relaxed": 0.14}, "level_(+1/−1)_with_that_sum,_from_the_conduction_edge_eV": {"r²SCAN": 0.02, "HSE06": -0.31, "DD-PBE0": -0.85, "HISS": -0.72, "HSE06, relaxed": -0.33}}, "repeats": [{"method": "Exact exchange with RPA correlation in our DFT code, on r²SCAN's orbitals, with a screening cutoff of 200 eV and at the same k-point and structures. The program warns of so coarse a mesh, but in one InGaZnO₄ cell a 2×2×2 one moved a level and two barriers of vacancies or H by under 0.01 eV (about 1% of a barrier). The gap and the edge are G₀W₀'s, on r²SCAN, with a 2×2×2 mesh and a screening cutoff of 100 eV, and the images' correction is r²SCAN's.", "cell's_gap_eV": 4.43, "level_(+1/−1)_from_the_conduction_edge_eV": -0.89}], "notes": ["At charge −1, the film doesn't go back once the defect is undone, but in r²SCAN stays 0.31 eV over where it began."], "note_on_the_runs": "A run of rough relaxations has up to four, with the time of all and the steps of the longest.", "run_times": ["rough r²SCAN relaxations of a search, in our DFT code, 29 runs (180 atoms): 76 to 1,946 s each on 4 vCPUs (AMD EPYC, Intel Xeon).", "relaxations with a learned potential, and not DFT (180 atoms): 7 s on one shared H100.", "r²SCAN relaxation and single point, in our DFT code, 4 runs (180 atoms): 193 to 444 s each on 8 vCPUs (AMD EPYC).", "single points in HSE06, DD-PBE0, HISS, with the search for lower states, in our DFT code, 2 runs (180 atoms): 49 to 57 s each on one H100.", "HSE06 relaxation and single point, in our DFT code, 2 runs (180 atoms): 23 to 24 s each on one H100.", "r²SCAN force constants by finite differences, in our DFT code, 3 runs (180 atoms): 221 to 294 s each on 8 vCPUs (AMD EPYC).", "the molecule F₂ in each method, with its modes, in our DFT code (2 atoms): 117 s on 8 vCPUs (AMD EPYC).", "the molecule O₂ in each method, in our DFT code (2 atoms): 46 s on one H200.", "single point with r²SCAN, then GW, in our DFT code (180 atoms): 47 s on one H100.", "single point with r²SCAN, then the RPA, in our DFT code, 2 runs (180 atoms): 88 to 90 s each on one H100.", "rough r²SCAN relaxations of a search, in our DFT code (180 atoms): 33 s on 8 vCPUs (AMD EPYC).", "single points in HSE06, DD-PBE0, HISS, with the search for lower states, in our DFT code (180 atoms): 35 s on one H200.", "HSE06 relaxation and single point, in our DFT code (180 atoms): 20 s on one H200.", "single points in r²SCAN, HSE06, DD-PBE0, HISS, with the search for lower states, in our DFT code (180 atoms): 117 s on one H200.", "single points in HSE06, with the search for lower states, in our DFT code (180 atoms): 35 s on one H200."]}